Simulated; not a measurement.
{"formula": "Hf2SnC", "space_group": "P6_3/mmc", "property": "relaxed structure and ground state", "method": {"name": "OFR2", "program": "VASP 6.6.1", "in_general": "The crystal is relaxed with density functional theory in VASP, a plane-wave PAW code, using OFR2, a meta-GGA functional that takes the density's Laplacian in place of the orbitals' kinetic energy, with spin. DFT starts from a learned potential's guess (PET-MAD or PET-OMat) where that lies near the starting structure, and from the starting structure too where the guess goes far. A few collinear magnetic orders are tried wherever a moment survives, and the relaxation keeps the starting symmetry unless such an order lowers it. All this is at 0 K, for perfectly ordered crystals, without zero-point energy, spin–orbit coupling, a Hubbard U or long-range dispersion forces. VASP gives the energies, forces and stresses, and our own optimiser moves the atoms and the cell, with the stress corrected for the finite cutoff. In our tests 14 of 17 magnets with up to four atoms gave a result, for 4 to 38 core-hours each, and most larger ones hadn't after three hours on 16 CPUs. Its stress missed its energy's slope by enough to move the volumes of elemental H, Mn and Fe by 4 to 5%, and its forces on Zr were noisy by up to 0.08 eV/Å. Two elements that it doesn't take here converged in it to energies that seem too low by over 0.1 eV per atom, and a compound could do the same.", "caveats": ["In our tests this functional took one or more elements, which it isn't run on, to energies that seem too low by over 0.1 eV per atom. A compound could do the same."]}, "structure": {"cell": {"a": 3.324, "c": 14.305}, "sites": [["Hf", "4f", "1/3", "2/3", 0.5856], ["Sn", "2c", "1/3", "2/3", 0.25], ["C", "2a", 0, 0, 0]], "relaxed_in": "OFR2", "starting_structure": "a calculated one from the Materials Project", "before_relaxation": {"space_group": "P6_3/mmc", "cell": {"a": 3.327, "c": 14.416}, "sites": [["Hf", "4f", "1/3", "2/3", 0.5844], ["Sn", "2c", "1/3", "2/3", 0.25], ["C", "2a", 0, 0, 0]]}}, "values": {"volume_Å3_per_atom": 17.11, "density_g_per_cm3": 11.83, "formation_energy_eV_per_atom": -0.825, "band_gap_eV": 0.0, "magnetic_order": "none"}, "notes_on_the_results": {"notes": ["Relaxed Hf₂SnC: space group P6_3/mmc, 8 atoms in the primitive cell, 17.11 Å³ per atom, 11.83 g/cm³", "Neighbours: Hf has 3 C at 2.28 Å, 3 Sn at 3.04 Å and 9 Hf (3 at 3.11 and 6 at 3.32 Å). Sn has 6 Hf at 3.04 Å and 6 Sn at 3.32 Å [anticuboctahedron]. C has 6 Hf at 2.28 Å [CHf₆ octahedron, angles 86 to 94°].", "Formation energy: −0.825 eV per atom, from hcp Hf (space group P6_3/mmc), grey Sn (space group Fd-3m) and graphite (space group P6_3/mmc).", "Magnetism: no moments. No lower state came from starting with parallel spins.", "Band gap (OFR2): none, so it is a metal. The density of states at the Fermi level, averaged over about 0.1 eV, is 0.37 per eV per atom."]}, "run_times": {"this_calculation": ["VASP, OFR2 single point, 4 runs (8 atoms): from 3.4 min (300 k-points, light settings) to 9.3 min (432 k-points) on 4 vCPUs (AMD EPYC), summing to 23 min.", "The learned potential PET-OMat, finite-difference Hessian to precondition DFT's relaxation, 2 runs (8 atoms): 9 to 14 s each on 4 vCPUs (AMD EPYC).", "VASP, OFR2 relaxation, 2 runs (8 atoms): 4.0 min (162 k-points, 3 steps) and 5.1 min (432 k-points, 4 steps) on 16 vCPUs (Intel Xeon).", "VASP, OFR2 single point with band energies (8 atoms, 432 k-points, bands at 96 k-points): 2.3 min on 16 vCPUs (Intel Xeon).", "Together these used 4.6 vCPU-hours."]}}